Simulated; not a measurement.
{"formula": "Ca2NiSn8", "space_group": "P4/mmm", "property": "plasma frequency and Fermi velocity", "method": {"name": "r²SCAN", "program": "The DFT code and BoltzTraP2 26.3.1", "known_error": "In our tests on 28 metals, its plasma frequencies missed the measured ones by 13% in the median and were mostly too high, most of all in the magnets Fe and FeSn, at 1.7 and 2.6 times the measured."}, "notes": ["BoltzTraP2 interpolated the bands from 8932 irreducible k-points. The sums over the Fermi surface are at 300 K, without spin–orbit coupling. The plasma frequency is Drude's, unscreened. All electrons are taken to have one mean free path λ, which isn't calculated. Correlations that make electrons heavier are left out.", "The remaining notes are on the crystal's structure and ground state.", "r²SCAN puts grey tin, the reference for Sn, about 0.1 eV per atom too far below white tin, the metal (against the real difference in Mehl et al., arXiv:2010.07168). So a metal's formation energy can be about 0.1 eV too high for each Sn atom, as our fit to measured intermetallics also finds, with a wide scatter. That changes its energy above the hull only where elemental Sn is a competing phase."], "values": {"plasma_frequency_eV": 4.53, "rms_fermi_velocity_1e5_m_per_s": 7.0, "resistivity_times_mean_free_path_1e-16_ohm_m2": 18.2, "lowest_plasma_frequency_eV": 4.48, "highest_plasma_frequency_eV": 4.62, "resistivity_times_mean_free_path_along_best_axis_1e-16_ohm_m2": 17.1, "resistivity_times_mean_free_path_along_worst_axis_1e-16_ohm_m2": 18.8}, "structure": {"cell": {"a": 4.667, "c": 12.548}, "sites": [["Ca", "2g", 0, 0, 0.3085], ["Ni", "1a", 0, 0, 0], ["Sn", "2e", 0, 0.5, 0.5], ["Sn", "2h", 0.5, 0.5, 0.309], ["Sn", "4i", 0, 0.5, 0.1188]], "relaxed_in": "r²SCAN", "starting_structure": "a calculated one from the Alexandria database"}, "ground_state": {"method": "r²SCAN", "program": "dft", "energy_above_hull_meV_per_atom": 97, "magnetic_order": "none"}, "notes_on_the_results": {"notes": ["The plasma frequency is 4.48 eV in the ab plane and 4.62 along c, with a root mean square of 4.53. On their own k-mesh, these sums have 0.40 states per eV and atom at the Fermi level.", "The resistivity times λ is 18.8 × 10⁻¹⁶ Ω m² in the ab plane and 17.1 along c, with a harmonic mean of 18.2."]}, "run_times": {"this_property": ["r²SCAN single point with band energies (11 atoms, 196 k-points, bands at 40 k-points): 20 s on 4 vCPUs (AMD EPYC).", "r²SCAN single point with band energies, 17 runs (11 atoms, 196 k-points): from 11 s (bands at 192 k-points) to 63 s (bands at 1,659 k-points) on 16 vCPUs, summing to 11 min.", "BoltzTraP2, band interpolation and Boltzmann transport, 5 runs (11 atoms, 6 bands): from 3 s (40 irreducible k-points) to 15 s (1,245 irreducible k-points) on 4 vCPUs (AMD EPYC), summing to 36 s.", "BoltzTraP2, band interpolation and Boltzmann transport, 2 runs (11 atoms, 6 bands): 64 s (3,318 irreducible k-points) and 8.0 min (8,932 irreducible k-points) on 32 vCPUs (AMD EPYC).", "Together these used 7.8 vCPU-hours."]}}